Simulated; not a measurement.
{"formula": "MnAu4Al2", "space_group": "I4/mmm", "property": "altermagnetism and spin splitting", "method": {"name": "r²SCAN", "program": "dft", "known_error": "Its classing of a given order agreed with a second analysis for all 137 antiferromagnets in our tests, so it is as sure as the calculated order and structure."}, "notes": ["In the calculated order, spins are opposed in all of the Mn–Mn pairs at 5.41 Å and in none at 6.20 Å. The real crystal's pattern can be another.", "The values leave out spin–orbit coupling.", "The remaining notes are on the crystal's structure and ground state.", "r²SCAN can give a metal moments that are too large, or that the real one lacks, and can choose the wrong order."], "values": {"is_altermagnet": false, "largest_spin_moment_within_a_sphere_μB": 4.06}, "structure": {"cell": {"a": 6.269, "c": 6.197}, "sites": [["Mn", "2a", 0, 0, 0], ["Au", "8f", 0.25, 0.25, 0.25], ["Al", "4c", 0, 0.5, 0]], "relaxed_in": "r²SCAN", "starting_structure": "a calculated one from the Alexandria database"}, "ground_state": {"method": "r²SCAN", "program": "dft", "energy_above_hull_meV_per_atom": 51, "magnetic_order": "antiferromagnetic"}, "notes_on_the_results": {"notes": ["It isn't an altermagnet, since a translation takes one spin's atoms to the other's, which makes the two spins' bands the same at every k-point. None of the orders that were searched is one."]}}